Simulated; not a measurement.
{"formula": "LaSbP2", "space_group": "Cm", "property": "orbital make-up of the electronic states", "method": {"name": "r²SCAN, with Löwdin's projections of the states", "program": "our DFT code", "known_error": "In our tests on 61 crystals, our DFT code and VASP agreed within 0.05 eV on a centre and 1 point on a share nine times in ten, but another choice of orbitals often changes a share by 10 to 60% of itself, and typically moves a centre by 0.1 eV, or by 0.3 for an early metal's d and 0.7 for a metal's p."}, "notes": ["Our DFT code projects the states on free atoms' orbitals, made orthogonal by Löwdin's method, and our own script averages over energy, so counts and shares are approximate.", "A shell's centre is the mean energy of the middle 80% of its filled states, over all its element's atoms, and its marks are the means around their 10% and 90% points. Its count includes its share of the bonds, so a formally empty shell has one too.", "Energies are from the Fermi level, and states are counted down to −12 eV, or −17 for La 5d, Sb 5s, Sb 5p and P 3p. A shell may have gaps between its marks, so its centre is a mean and needn't be a level. Weight in a distant band can pull a mark far out, and the centre too.", "Densities of states are of both spins, and are converged to about 5%, except beside narrow peaks and in dips. Those at the Fermi level are averaged over about 0.1 eV, so beside a steep edge they take in its tail.", "The rest of the states lies in shells that aren't named, such as most elements' outer s, or in no orbital, as between the atoms. Most metals' empty p shells aren't projected on, so their neighbours' counts and shares take in part of that weight.", "The d shell of La is wide enough to take in part of the neighbours' states, so its weight in the filled states and at the Fermi level can be too high.", "The f shell of La is empty in the free atom, so its count is mixed in from other states, and its weight in the filled states and at the Fermi level depends much on the projection.", "These states are calculated without spin–orbit coupling, which would split Sb 5p."], "caution": "The crystal's structure or ground state is in some doubt; see the notes after the results.", "structure": {"cell": {"a": 11.361, "b": 3.999, "c": 4.36, "beta": 91.62}, "sites": [["La", "2a", 0, 0, 0], ["Sb", "2a", 0.237, 0, 0.5487], ["P", "2a", 0.4525, 0, 0.4979], ["P", "2a", 0.721, 0, 0.9509]], "relaxed_in": "r²SCAN", "starting_structure": "a calculated one from the Alexandria database"}, "values": {"filled_shells": {"La 5d": {"electrons_per_atom": 2.0, "centre_eV": null, "lower_mark_eV": null, "upper_mark_eV": -1.3}, "La 4f": {"electrons_per_atom": 0.2, "centre_eV": -1.89, "lower_mark_eV": -5.4, "upper_mark_eV": -0.9}, "Sb 5s": {"electrons_per_atom": 1.6, "centre_eV": -9.81, "lower_mark_eV": -12.6, "upper_mark_eV": -4.5}, "Sb 5p": {"electrons_per_atom": 2.8, "centre_eV": null, "lower_mark_eV": null, "upper_mark_eV": -1.7}, "P 3p": {"electrons_per_atom": 3.7, "centre_eV": -2.69, "lower_mark_eV": -5.7, "upper_mark_eV": -1.2}}, "states_at_the_fermi_level_per_eV_per_atom": 0.01, "mean_states_per_eV_per_atom_in_ranges_from_the_fermi_level": {"−1.5 to 0 eV": 0.33, "−0.3 to 0 eV": 0.011, "0 to 0.3 eV": 0.028, "0 to 1.5 eV": 0.39}, "shares_at_the_fermi_level_percent": {"P 3p": 36, "Sb 5p": 29, "La 5d": 8, "Sb 5s": 7, "La 4f": 4, "the rest": 15}, "states_at_the_fermi_level_per_eV_per_atom_of_its_element": {"La 5d": 0.003, "La 4f": 0.002, "Sb 5s": 0.003, "Sb 5p": 0.012, "P 3p": 0.007}}, "ground_state": {"method": "r²SCAN", "program": "our DFT code", "energy_above_hull_meV_per_atom": 86, "magnetic_order": "none"}, "notes_on_the_results": {"notes": ["Part of La 5d lies far down, among the s bands, which pull its lower mark down to −10.0 eV, and can pull its centre too, which comes out at −3.41 eV, so neither is given as a value.", "Part of Sb 5p lies far down, among the s bands, which pull its lower mark down to −9.9 eV, and can pull its centre too, which comes out at −4.31 eV, so neither is given as a value.", "Within 1.5 eV of the Fermi level the density of states, per eV and atom and averaged over about 0.1 eV, is highest (1.20) at the lower end of that range. Within 1.5 eV of the Fermi level it is lowest (0.003) at −0.05 eV.", "The remaining notes are on the crystal's structure and ground state.", "The ground state's bands, in r²SCAN, touch or overlap only slightly, and that functional can close a real gap."]}, "run_times": {"this_property": ["Our DFT code, r²SCAN single point with density of states (4 atoms, 800 k-points, 4,335-point k-mesh for the density of states): 31 s on 16 vCPUs (AMD EPYC)."]}}